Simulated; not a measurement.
{"formula": "BaNi3Ga2", "space_group": "C2/m", "property": "Bader charges", "method": {"name": "r²SCAN, with Bader's analysis of the density", "program": "our DFT code", "known_error": "In our tests on over 100 crystals, our DFT code's and VASP's mean charges of an element differed by 0.01 e in the median, and by about 0.3 e at most, in perchlorates, where our DFT code's match a calculation with all the electrons."}, "notes": ["Sites are numbered by element in the order of the structure's list, and are given only where an element's atoms differ by 0.05 e or more.", "A Bader charge is not an oxidation state: in a salt it's usually smaller, and in an alloy it also counts how the atoms share the space.", "Our own script averages the atoms' charges, and gives any maximum of the density on a bond between two like atoms of a non-metal or metalloid to those atoms.", "Electrons between the atoms, as in an electride, count as an atom's unless the density has a maximum there."], "values": {"mean_charges_e": {"Ba": 1.2, "Ni": -0.37, "Ga": -0.04}, "charges_of_unlike_sites_e": {"Ni1": -0.37, "Ni2": -0.4, "Ni3": -0.34, "Ga1": 0.05, "Ga2": -0.13}, "mean_basin_volumes_Å3": {"Ba": 28.6, "Ni": 15.0, "Ga": 18.6}}, "structure": {"cell": {"a": 15.594, "b": 4.173, "c": 7.565, "beta": 115.63}, "sites": [["Ba", "4i", 0.1517, 0, 0.0885], ["Ni", "4i", 0.0082, 0, 0.6592], ["Ni", "4i", 0.299, 0, 0.5317], ["Ni", "4i", 0.4147, 0, 0.3906], ["Ga", "4i", 0.1566, 0, 0.5844], ["Ga", "4i", 0.4725, 0, 0.7556]], "relaxed_in": "r²SCAN", "starting_structure": "a calculated one from the Alexandria database"}, "ground_state": {"method": "r²SCAN", "program": "our DFT code", "energy_above_hull_meV_per_atom": 62, "magnetic_order": "none"}, "run_times": {"this_property": ["Our DFT code, r²SCAN single point with Bader charges (12 atoms, 432 k-points): 35 s on 16 vCPUs (Intel Xeon)."]}}